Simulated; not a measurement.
{"formula": "SrSe2F10", "space_group": "C2/c", "property": "band gap under pressure", "method": {"name": "r²SCAN+rVV10, from cells of slightly less and more volume with the shape and atoms relaxed, at 0 K", "program": "dft", "known_error": "In our tests of r²SCAN on nine mostly stiff crystals without moments, the gap's dE/d ln V was on average 1.0 eV from the measured one and its dE/dP 7 meV per GPa, though a soft crystal's error per GPa can be many times that."}, "notes": ["Its molecules, chains or layers are only weakly bound to one another, so the modulus, and any slope per GPa, is rough.", "The remaining notes are on the crystal's structure and ground state.", "The gap of a halide in r²SCAN+rVV10 is typically 25 to 35% too narrow, by our tests."], "caution": "Some of these results are doubtful; see the notes after them.", "values": {"gap_slope_with_pressure_meV_per_GPa": -42.8, "gap_slope_with_log_volume_eV": 1.27, "least_direct_gap_slope_with_log_volume_eV": 0.8, "hydrostatic_bulk_modulus_GPa": 29.6}, "structure": {"cell": {"a": 16.661, "b": 4.523, "c": 9.712, "beta": 112.51}, "sites": [["Sr", "4e", 0, 0.0637, 0.25], ["Se", "8f", 0.1533, 0.4407, 0.5654], ["F", "8f", 0.0574, 0.2486, 0.5477], ["F", "8f", 0.0719, 0.4187, 0.8693], ["F", "8f", 0.1092, 0.2809, 0.1559], ["F", "8f", 0.1661, 0.108, 0.462], ["F", "8f", 0.1996, 0.2537, 0.7385]], "relaxed_in": "r²SCAN+rVV10", "starting_structure": "a guess, made by putting other elements into a known structure and scaling its cell"}, "ground_state": {"method": "r²SCAN+rVV10", "program": "dft", "energy_above_hull_meV_per_atom": 0, "band_gap_eV": 5.24, "magnetic_order": "none"}, "notes_on_the_results": {"notes": ["With 2% less and more volume (steps of 0.02 in ln V), and the shape and atoms relaxed, the pressure changes by +0.65 and −0.53 GPa, which is a bulk modulus of 29.6 GPa. Each 1% of volume changes a by 0.55%, b by 0.07% and c by 0.44%, and the angles too.", "The r²SCAN+rVV10 gap changes by −26 meV when squeezed and by +25 meV when stretched, so dE/d ln V is 1.27 eV and dE/dP is −42.8 meV per GPa.", "The least direct gap changes by −16 meV when squeezed and by +16 meV when stretched, so its dE/d ln V is 0.80 eV and its dE/dP is −27.1 meV per GPa.", "A slope of under 1 eV in the volume is within the method's error, so even its sign is unsure."]}, "run_times": {"this_property": ["r²SCAN+rVV10 relaxation in a fixed cell, 9 runs (26 atoms, 108 k-points): from 16 s (1 step) to 70 s (6 steps) on 16 vCPUs (Intel Xeon), summing to 6.0 min.", "r²SCAN+rVV10 single point with band energies, 3 runs (26 atoms, 36 k-points): from 8 s to 18 s (both of those: bands at 43 k-points) on 16 vCPUs, summing to 38 s.", "Together these used 1.8 vCPU-hours."]}}